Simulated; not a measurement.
{"formula": "BaCaZn10", "space_group": "Pmmm", "property": "orbital make-up of the electronic states", "method": {"name": "r²SCAN, with Löwdin's projections of the states", "program": "our DFT code", "known_error": "In our tests on 61 crystals, our DFT code and VASP agreed within 0.05 eV on a centre and 1 point on a share nine times in ten, but another choice of orbitals often changes a share by 10 to 60% of itself, and typically moves a centre by 0.1 eV, or by 0.3 for an early metal's d and 0.7 for a metal's p."}, "notes": ["Our DFT code projects the states on free atoms' orbitals, made orthogonal by Löwdin's method, and our own script averages over energy, so counts and shares are approximate.", "A shell's centre is the mean energy of the middle 80% of its filled states, over all its element's atoms, and its marks are the means around their 10% and 90% points. Its count includes its share of the bonds, so a formally empty shell has one too.", "In our tests against measurement (in arXiv:1505.05245 and arXiv:2007.11150), r²SCAN put the d states of Zn and Cd 1.6 to 3.2 eV too high.", "Energies are from the Fermi level, and states are counted down to −17 eV. A shell may have gaps between its marks, so its centre is a mean and needn't be a level. Weight in a distant band can pull a mark far out, and the centre too.", "Densities of states are of both spins, and are converged to about 5%, except beside narrow peaks and in dips. Those at the Fermi level are averaged over about 0.1 eV, so beside a steep edge they take in its tail.", "The empty d shells of Ba and Ca are projected on for the shares, and not for the counts.", "The d shells of Ba and Ca are wide enough to take in part of the neighbours' states, so their weight at the Fermi level can be too high.", "These states are calculated without spin–orbit coupling, which would split Ba 5p."], "caution": "Some of these results are doubtful; see the notes after them.", "values": {"filled_shells": {"Ba 5p": {"electrons_per_atom": 6.0, "centre_eV": -13.42, "lower_mark_eV": -13.6, "upper_mark_eV": -12.6}, "Zn 3d": {"electrons_per_atom": 10.0, "centre_eV": -7.57, "lower_mark_eV": -8.2, "upper_mark_eV": -7.1}}, "states_at_the_fermi_level_per_eV_per_atom": 0.34, "mean_states_per_eV_per_atom_in_ranges_from_the_fermi_level": {"−1.5 to 0 eV": 0.37, "−0.3 to 0 eV": 0.39, "0 to 0.3 eV": 0.34, "0 to 1.5 eV": 0.29}, "shares_at_the_fermi_level_percent": {"Ba 5d": 21, "Ca 3d": 12, "Zn 3d": 2, "the rest": 65}, "states_at_the_fermi_level_per_eV_per_atom_of_its_element": {"Ba 5d": 0.85, "Ca 3d": 0.51, "Zn 3d": 0.006}}, "structure": {"cell": {"a": 4.204, "b": 5.49, "c": 9.55}, "sites": [["Ba", "1a", 0, 0, 0], ["Ca", "1g", 0, 0.5, 0.5], ["Zn", "1d", 0.5, 0, 0.5], ["Zn", "1f", 0.5, 0.5, 0], ["Zn", "2q", 0, 0, 0.3439], ["Zn", "2r", 0, 0.5, 0.1814], ["Zn", "4v", 0.5, 0.2588, 0.2634]], "relaxed_in": "r²SCAN", "starting_structure": "a calculated one from the Alexandria database"}, "ground_state": {"method": "r²SCAN", "program": "our DFT code", "energy_above_hull_meV_per_atom": 47, "magnetic_order": "none"}, "notes_on_the_results": {"notes": ["Within 1.5 eV of the Fermi level the density of states, per eV and atom and averaged over about 0.1 eV, is highest (0.51) at −0.35 eV. It stays above half of that from −2.43 to +0.72 eV, which reaches beyond those 1.5 eV. Within 1.5 eV of the Fermi level it is lowest (0.24) at +0.85 eV.", "The rest of the states lies in shells that aren't named, such as most elements' outer s, or in no orbital, as between the atoms. At the Fermi level it is so large that the named shells are a poor description. Most metals' empty p shells aren't projected on, so their neighbours' counts and shares take in part of that weight."]}, "run_times": {"this_property": ["Our DFT code, r²SCAN single point with density of states, 2 runs (12 atoms, 252 k-points, 1,344-point k-mesh for the density of states): 31 to 32 s each on 16 vCPUs (AMD EPYC).", "Of these, the runs added for the analysis of the shells (methods run: r²SCAN) used 8.5 vCPU-minutes.", "Of these, the runs added for the analysis of the Fermi level (methods run: r²SCAN) used 8.3 vCPU-minutes.", "A calculation may also rest on runs that weren't added for it."]}}